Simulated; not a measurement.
{"formula": "SrBeTh2N4", "space_group": "Cmcm", "property": "spin–orbit splittings at the band edges", "method": {"name": "r²SCAN with spin–orbit coupling", "program": "dft", "known_error": "In our tests on 11 semiconductors with no atom heavier than tellurium, r²SCAN's split-off energies were typically 5% under the measured ones (in Carrier and Wei, arXiv:cond-mat/0403409), while its gaps are usually too narrow, and its spin splittings have had only one test against measurement (Sakano et al., arXiv:1205.3005)."}, "notes": ["The bands, and so the gap, were made self-consistent with spin–orbit coupling, with no atom moved.", "The crystal has an inversion, which with time reversal keeps every level twofold, so no band's spins are split.", "Coordinates of k are in the reciprocal axes of the conventional cell.", "The remaining notes are on the crystal's structure and ground state.", "The gap in r²SCAN is typically 20 to 30% too narrow, by our tests.", "With spin–orbit coupling a gap in r²SCAN is usually too narrow, so it needn't be nearer the real one than the gap without."], "structure": {"cell": {"a": 3.695, "b": 12.081, "c": 11.551}, "sites": [["Sr", "4c", 0, 0.0894, 0.25], ["Be", "4c", 0, 0.8015, 0.25], ["Th", "8f", 0, 0.3683, 0.0596], ["N", "4a", 0, 0, 0], ["N", "4c", 0, 0.424, 0.25], ["N", "8f", 0, 0.2542, 0.6214]], "relaxed_in": "r²SCAN", "starting_structure": "a calculated one from the Alexandria database"}, "values": {"r²SCAN_gap_without_the_coupling_eV": 1.34, "r²SCAN_gap_with_the_coupling_eV": 1.04, "valence_top_at": "zone-boundary point k = (0.5, 0.5, 0)", "conduction_bottom_at": "zone-boundary point k = (0, 1, 0)", "valence_spin_splitting_meV": 0, "valence_spin_splitting_coefficient_α_eV_Å": 0, "conduction_spin_splitting_meV": 0, "conduction_spin_splitting_coefficient_α_eV_Å": 0}, "ground_state": {"method": "r²SCAN", "program": "dft", "energy_above_hull_meV_per_atom": 56, "magnetic_order": "none"}, "notes_on_the_results": {"notes": ["Without the coupling, neither edge is a threefold level that lies clear of the other bands, so no split-off energy is given."]}, "run_times": {"this_property": ["r²SCAN+SOC single point with band energies (16 atoms, 48 k-points, with a search for the band edges over many further k-points): 56 s on 16 vCPUs (Intel Xeon)."]}}